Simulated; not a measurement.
{"formula": "LiBeP", "space_group": "P4/nmm", "property": "Seebeck coefficient against doping and temperature", "of": {"carriers": "holes"}, "method": {"name": "Boltzmann equation at a constant relaxation time, on HSE06's bands with spin–orbit coupling, as our own script fitted them to its levels and r²SCAN's", "program": "The DFT code and BoltzTraP2 26.3.1", "known_error": "In our only tests with gaps over 1 eV in r²SCAN, on three oxides and TiCoSb, whose gaps reach 2.2 eV, it fell short of all 14 measured coefficients, typically by a third."}, "notes": ["Each mass is that of one parabolic band with as many holes and the same conductivity or Seebeck coefficient.", "The values without an axis are for grains of all orientations side by side.", "While one sign of carrier conducts, the coefficient depends on how the relaxation time changes with energy, and not on its length. The second set of values has scattering in proportion to the density of states, which in doped crystals missed measurements by more, nearly always falling short, and sometimes had the wrong sign.", "The highest power factor is sought among the dopings of 10¹⁷ to 10²¹ per cm³ that give the coefficient the carriers' own sign, and leave the Fermi level within 0.5 eV of the gap.", "Doping only moves the Fermi level in the static crystal's bands, which is crude at 10²¹ per cm³. Phonon drag and polarons are left out, and whether the crystal can be so doped or so heated isn't calculated.", "The remaining notes are on the crystal's structure and ground state.", "The gap in r²SCAN is typically 20 to 30% too narrow, by our tests."], "structure": {"origin_choice": 2, "cell": {"a": 3.608, "c": 6.003}, "sites": [["Li", "2c", 0.25, 0.25, 0.3535], ["Be", "2a", 0.75, 0.25, 0], ["P", "2c", 0.25, 0.25, 0.783]], "relaxed_in": "r²SCAN", "starting_structure": "a measured one from the Crystallography Open Database"}, "values": {"net_doping_per_cm3": [1e+18, 1e+19, 1e+20, 1e+21], "seebeck_coefficient_microvolt_per_K": {"300 K": [565, 367, 175, 42], "600 K": [642, 444, 248, 83], "900 K": [690, 491, 295, 119]}, "seebeck_coefficient_with_scattering_by_density_of_states_microvolt_per_K": {"300 K": [527, 331, 148, 22], "600 K": [606, 408, 214, 48], "900 K": [649, 450, 254, 76]}, "seebeck_coefficient_by_axis_microvolt_per_K": {"a": {"300 K": [566, 368, 176, 43], "600 K": [644, 446, 250, 86], "900 K": [693, 494, 298, 122]}, "c": {"300 K": [557, 359, 167, 32], "600 K": [628, 430, 234, 62], "900 K": [668, 470, 272, 87]}}, "conductivity_over_relaxation_time_1e18_per_ohm_m_s": {"300 K": [0.072, 0.72, 7.1, 62], "600 K": [0.069, 0.68, 6.8, 60], "900 K": [0.064, 0.64, 6.4, 57]}, "conductivity_over_relaxation_time_by_axis_1e18_per_ohm_m_s": {"a": {"300 K": [0.093, 0.93, 9.3, 83], "600 K": [0.089, 0.89, 8.9, 80], "900 K": [0.085, 0.85, 8.4, 77]}, "c": {"300 K": [0.03, 0.3, 2.9, 21], "600 K": [0.027, 0.27, 2.6, 19], "900 K": [0.023, 0.23, 2.2, 17]}}, "undoped_seebeck_coefficient_microvolt_per_K": {"900 K": -35}, "undoped_seebeck_coefficient_with_scattering_by_density_of_states_microvolt_per_K": {"900 K": -809}, "undoped_seebeck_coefficient_by_axis_microvolt_per_K": {"a": {"900 K": -55}, "c": {"900 K": 140}}, "undoped_conductivity_over_relaxation_time_1e18_per_ohm_m_s": {"900 K": 0.00018}, "undoped_conductivity_over_relaxation_time_by_axis_1e18_per_ohm_m_s": {"a": {"900 K": 0.00024}, "c": {"900 K": 5.4e-05}}, "undoped_carriers_of_each_sign_per_cm3": {"900 K": 1300000000000000.0}, "fermi_level_below_the_valence_band_top_eV": {"300 K": [-0.1, -0.04, 0.03, 0.22], "600 K": [-0.26, -0.14, -0.01, 0.21], "900 K": [-0.44, -0.26, -0.07, 0.19]}, "conductivity_mass_in_electron_masses": {"300 K": [0.39, 0.39, 0.39, 0.45], "600 K": [0.41, 0.41, 0.42, 0.47], "900 K": [0.44, 0.44, 0.44, 0.49]}, "seebeck_mass_in_electron_masses": {"300 K": [1.7, 1.7, 1.7, 1.4], "600 K": [1.6, 1.6, 1.6, 1.5], "900 K": [1.5, 1.5, 1.5, 1.5]}, "highest_power_factor_over_relaxation_time_1e10_W_per_m_K2_s": {"300 K": 22, "600 K": 51, "900 K": 84}, "doping_at_that_power_factor_per_cm3": {"300 K": 1e+20, "600 K": 3e+20, "900 K": 6e+20}, "seebeck_coefficient_at_that_power_factor_microvolt_per_K": {"300 K": 154, "600 K": 154, "900 K": 155}, "gap_of_these_bands_eV": 1.76}, "ground_state": {"method": "r²SCAN", "program": "dft", "energy_above_hull_meV_per_atom": 0, "magnetic_order": "none"}, "notes_on_the_results": {"notes": ["The bands are r²SCAN's, corrected by a fit to HSE06's own levels at 60 k-points. Near the edges the fit misses a point that is left out of it by about 1 meV, on average.", "The bands have a gap of 1.76 eV, against a gap of 1.51 eV in r²SCAN with spin–orbit coupling.", "Within 0.3 eV of their top, the valence bands have maxima at Γ (one valley) and at Γ (one valley, 0.04 eV lower).", "The sums count the calculated bands' states within 1.2 eV of the band edges, with BoltzTraP2's limit on the Fermi function's argument (fd._FD_XMAX) set to 60. For the second set, our script finds the mean squared velocity at each energy in bins of 0.005 meV, on up to eight randomly shifted k-meshes.", "BoltzTraP2 interpolated the bands from 559 k-points that symmetry leaves distinct, and misses further points near the edges by about 1 meV. As a check, the sums were repeated with those further points in the interpolation, with other random shifts. That changes the given tables of Seebeck coefficients and conductivities by 1% or less, with a coefficient's size taken as at least 86 μV/K and at most 500.", "The undoped values hang on the gap, and the coefficient above all on the assumption that electrons and holes have the same relaxation time. At 900 K they hold only for a perfect crystal, since a real one's defects can outnumber so few carriers. At 300 and 600 K so few carriers cross the gap that they aren't given."]}, "run_times": {"this_property": ["r²SCAN+SOC single point with band energies, 4 runs (6 atoms, 128 k-points): from 6 s (bands at 12 k-points) to 9 s (bands at 60 k-points) on 4 vCPUs, summing to 28 s.", "r²SCAN+SOC single point with band energies, 3 runs (6 atoms, 128 k-points): from 6 s (bands at 140 k-points) to 11 s (bands at 215 k-points) on 16 vCPUs (AMD EPYC), summing to 25 s.", "Gaussian-process model of a hybrid's correction to the bands, 3 runs: 1 to 2 s each on 4 vCPUs (AMD EPYC), summing to 5 s.", "HSE06+SOC single point with band energies, 2 runs (6 atoms, 75 k-points, light settings): 10 s (bands at 20 k-points) and 18 s (bands at 28 k-points) on 16 vCPUs (AMD EPYC).", "BoltzTraP2, band interpolation and Boltzmann transport, 2 runs (6 atoms, 7 bands): 55 s (559 irreducible k-points) and 56 s (599 irreducible k-points) on 4 vCPUs (Intel Xeon).", "BoltzTraP2, band interpolation and search for valleys (6 atoms, 7 bands, 559 irreducible k-points): 24 s on 4 vCPUs (AMD EPYC).", "Together these used 25 vCPU-minutes."]}}